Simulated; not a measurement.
{"formula": "Na3SmBr6", "space_group": "R-3", "property": "refractive index and optical absorption", "method": {"name": "r²SCAN+rVV10 by independent particles, moved to HSE06's gap, without excitons, local fields, phonons or spin–orbit coupling", "program": "our DFT code"}, "notes": ["The 4f electrons of Sm are held in the core, so every transition from or to them is missing, and the real crystal can absorb light below these onsets.", "The onsets rest on HSE06's gap, which is too narrow in such halides, and leave out excitons, which lower a real edge and so take back part of that error. In our tests on five, that gap lay from 1.5 eV under the measured edge of absorption to 0.3 above it.", "Coordinates of k are in the reciprocal axes of the conventional cell.", "The remaining notes are on the crystal's structure and ground state.", "Sm is calculated as trivalent, with its 4f electrons held in the core, so their moment and levels are left out. Its PAW file is pslibrary's, regenerated with an added f projector that was set by agreement with VASP.", "Sm's empty 4f level may really lie below the conduction band, and narrow the gap.", "The gap in r²SCAN+rVV10 is usually too narrow, unless a real 4f level lies inside it."], "caution": "The crystal's structure or ground state is in some doubt; see the notes after the results.", "values": {"refractive_index_at_long_wavelengths": 1.75, "electronic_permittivity": 3.05, "refractive_index_at_589_nm": 1.78, "refractive_index_at_589_nm_by_polarisation": {"across c": 1.77, "along c": 1.8}, "birefringence_at_long_wavelengths": 0.021, "birefringence_at_589_nm": 0.023, "abbe_number": 30, "onset_of_direct_absorption_at_1_per_μm_eV": 5.7, "onset_above_band_gap_eV": 0.12, "onset_of_direct_absorption_at_10_per_μm_eV": 5.74, "direct_absorption_at_589_nm_per_μm": 0, "efficiency_of_an_ideal_solar_cell_0.5_μm_thick_by_direct_absorption_percent": 0.0}, "structure": {"cell": {"a": 7.297, "c": 20.157}, "sites": [["Na", "3a", 0, 0, 0], ["Na", "6c", 0, 0, 0.3116], ["Sm", "3b", 0, 0, 0.5], ["Br", "18f", 0.0137, 0.3646, 0.252]], "relaxed_in": "r²SCAN+rVV10", "starting_structure": "a calculated one from the Open Quantum Materials Database"}, "ground_state": {"method": "r²SCAN+rVV10", "program": "our DFT code", "energy_above_hull_meV_per_atom": 38, "magnetic_order_without_4f_moments": "none"}, "notes_on_the_results": {"notes": ["Every transition is moved up by 0.76 eV, which makes the least direct gap 5.70 eV, as in HSE06. The band gap in HSE06 is 5.58 eV, and without phonons nothing is absorbed between the two.", "The transition across r²SCAN+rVV10's least direct gap, at a point near k = (0.2, 0.16, 0.25), is weak: its Kane energy 2|p|²/m is 0.07 eV, as a mean over polarisations (0.07 across c and 0.08 along c). The first transition at that point whose mean Kane energy is 1 eV or more lies 0.11 eV higher. But absorption is strong just above that gap, so the transition across the least direct gap doesn't describe the edge.", "Up to 13 eV, the mean ε₂, smoothed, has peaks of 4.8 at 6.1 eV, 3.9 at 8.0 eV, 4.8 at 8.8 eV and 3.6 at 11.4 eV.", "The remaining notes are on the crystal's structure and ground state.", "Another structure of this formula, one built by analogy with a form of Na₃GdBr₆, in space group R3, lies 13 meV per atom below the crystal."], "on_the_method": {"known_error": "We have no test with 4f electrons held in the core, and in our tests on 54 other crystals with direct gaps over 1.2 eV, it missed the refractive index measured below the gap by 3% on average."}}, "run_times": {"this_property": ["Our DFT code, HSE06 single point with band energies (10 atoms, 16 k-points, bands at 4 k-points): 41 s on 16 vCPUs (AMD EPYC).", "Our DFT code, r²SCAN+rVV10 single point with independent-particle optics, 2 runs (10 atoms, 4×4×4 k-mesh): 27 s (1 k-point for the optics, 35 empty bands) and 6.1 min (60 empty bands) on 4 vCPUs (AMD EPYC).", "Together these used 37 vCPU-minutes."]}}